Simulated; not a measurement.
{"formula": "Rb2Ag2ThSe4", "space_group": "C2/m", "property": "relaxed structure and formation energy", "method": {"name": "r²SCAN+rVV10", "program": "our DFT code"}, "notes": ["A learned potential took the relaxation's first steps, and DFT finished it. No distortion of lower symmetry was looked for, except any that an order of spins or orbitals brings, so the crystal may be unstable against one.", "The values with spin–orbit coupling rest on a further run, with no atom moved. All the others leave it out. In our tests on ThN and ThTe, the coupling raised the formation energy by 0.01 eV per atom in our DFT code, but by 0.06 and 0.03 in VASP.", "The hull is built from a list of measured and predicted phases of these elements, in the same method. Most of those were relaxed by a learned potential and then loosely by DFT, which in a few left the potential's cell as it was.", "In our tests the cohesive energies of 22 transition metals missed by 0.4 eV per atom on average, and a compound carries its elements' errors in proportion.", "In our tests the cohesive energies of Th to Cm missed by up to 1 eV per atom.", "A label such as Se1 counts that element's sites, in the structure's order.", "The formation energy is relative to bcc Rb, fcc Ag, fcc Th and trigonal Se.", "Our list of phases has no other structure of this formula, so none was compared.", "Thorium has no stable isotope, so this crystal is radioactive.", "r²SCAN+rVV10 puts Cu's and Ag's filled d levels too high, so such a compound's gap is typically 0.6 to 1.1 eV too narrow, and can close."], "structure": {"cell": {"a": 15.589, "b": 4.306, "c": 8.142, "beta": 109.79}, "sites": [["Rb", "4i", 0.1356, 0, 0.5705], ["Ag", "4i", 0.3167, 0, 0.0127], ["Th", "2a", 0, 0, 0], ["Se", "4i", 0.1954, 0, 0.195], ["Se", "4i", 0.4869, 0, 0.238]], "relaxed_in": "r²SCAN+rVV10", "before_relaxation": {"source": "a calculated one from the Alexandria database", "space_group": "C2/m", "cell": {"a": 15.792, "b": 4.371, "c": 8.28, "beta": 109.45}, "sites": [["Rb", "4i", 0.137, 0, 0.5726], ["Ag", "4i", 0.3191, 0, 0.0131], ["Th", "2a", 0, 0, 0], ["Se", "4i", 0.1938, 0, 0.19], ["Se", "4i", 0.4882, 0, 0.2342]]}}, "values": {"formation_energy_eV_per_atom": -1.307, "energy_above_hull_meV_per_atom": 0, "cohesive_energy_eV_per_atom": 4.1, "band_gap_eV": 1.53, "gap_is_direct": true, "least_direct_gap_eV": 1.53, "density_g_per_cm3": 6.04, "volume_Å3_per_atom": 28.57, "magnetic_order": "none", "formation_energy_with_spin_orbit_eV_per_atom": -1.306, "band_gap_with_spin_orbit_eV": 1.51, "least_direct_gap_with_spin_orbit_eV": 1.51, "dimensions_of_bonding": 3, "is_polar": false, "nearest_neighbours_Å": {"Ag–Se": 2.67, "Th–Se": 2.92, "Rb–Se": 3.44}, "neighbours": {"Rb": "7 Se at 3.44 to 3.62 Å", "Ag": "4 Se (1 at 2.67, 2 at 2.70 and 1 at 2.77 Å), 2 Ag at 2.95 Å and 2 Th at 3.61 Å [AgSe₄ tetrahedron, angles 106 to 115°]", "Th": "6 Se (2 at 2.92 and 4 at 2.95 Å) and 4 Ag at 3.61 Å [ThSe₆ octahedron, angles 86 to 94°]", "Se1": "3 Ag (2 at 2.70 and 1 at 2.77 Å), 1 Th at 2.92 Å and 3 Rb (2 at 3.44 and 1 at 3.49 Å)", "Se2": "1 Ag at 2.67 Å, 2 Th at 2.95 Å and 4 Rb (2 at 3.57 and 2 at 3.62 Å)"}, "shortest_distances_of_other_pairs_Å": {"Rb–Ag": 3.75, "Rb–Rb": 3.99}, "lowest_mixture_of_other_formulas": [{"formula": "RbAgThSe3", "space_group": "Cmcm", "share_of_atoms": 0.444, "formation_energy_eV_per_atom": -1.519, "structure_is_by_analogy": true}, {"formula": "Rb2Ag4Se3", "space_group": "C2/m", "share_of_atoms": 0.333, "formation_energy_eV_per_atom": -0.612, "structure_is_by_analogy": true}, {"formula": "Rb2ThSe3", "space_group": "C2/m", "share_of_atoms": 0.222, "formation_energy_eV_per_atom": -1.828, "structure_is_from": "Alexandria"}], "energy_above_that_mixture_meV_per_atom": -22}, "notes_on_the_results": {"notes": ["Through its 4 Se, Ag shares edges with 2 Ag and 2 Th, and corners with 2 Ag (Ag–Se–Ag 106°) and 1 Th. Through its 6 Se, Th shares edges with 4 Ag and 2 Th, and corners with 2 Ag. That count leaves out Rb.", "The relaxed crystal is itself among the listed phases, one from Alexandria.", "No moments survive from a start with parallel spins.", "The band gap is direct, at Γ."], "on_the_method": {"known_error": "On compounds with a large volume per atom in our tests, it missed measured formation enthalpies by 0.06 eV per atom and volumes by 1.7% on average. Its competing phases and elements may have used any of our builds. Put on one zero, their energies agreed within 0.13 meV per atom in nine of ten, but about one magnetic run in fifty ended in another state."}}, "run_times": {"relaxation_and_ground_state": ["The learned potential PET-MAD, first guess at the structure, which DFT may not use (9 atoms): 17 s on 4 vCPUs (AMD EPYC).", "Our DFT code, r²SCAN+rVV10 single point, 3 runs (9 atoms): from 7 s (24 k-points) to 29 s (160 k-points) on 4 vCPUs (Intel Xeon), summing to 54 s.", "Our DFT code, r²SCAN+rVV10 relaxation (9 atoms, 36 k-points, 5 steps): 11 s on 4 vCPUs (AMD EPYC).", "Our DFT code, r²SCAN+rVV10 single point with band energies (9 atoms, 36 k-points, bands at 85 k-points): 12 s on 16 vCPUs (Intel Xeon).", "Our DFT code, r²SCAN+rVV10 single point with band energies (9 atoms, 36 k-points, bands at 5 k-points): 12 s on 4 vCPUs (Intel Xeon).", "Our DFT code, r²SCAN+rVV10+SOC single point with band energies (9 atoms, 24 k-points, bands at 9 k-points): 16 s on 16 vCPUs (Intel Xeon).", "Together these used 14 vCPU-minutes."]}}